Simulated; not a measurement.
{"formula": "K3GaSe3", "space_group": "P2_1/c", "property": "relaxed structure and formation energy", "method": {"name": "r²SCAN+rVV10", "program": "dft"}, "notes": ["The hull is built from a list of measured and predicted phases of these elements, in the same method. Most of those were relaxed by a learned potential and then loosely by DFT, which in a few left the potential's cell as it was.", "A label such as K1 counts that element's sites, in the structure's order.", "The formation energy is relative to bcc K, α-Ga and trigonal Se.", "Our list of phases has no other structure of this formula, so none was compared.", "The gap in r²SCAN+rVV10 is typically 20 to 30% too narrow, by our tests."], "values": {"formation_energy_eV_per_atom": -1.266, "energy_above_hull_meV_per_atom": 0, "cohesive_energy_eV_per_atom": 3.25, "band_gap_eV": 2.76, "gap_is_direct": false, "least_direct_gap_eV": 2.88, "density_g_per_cm3": 3.32, "volume_Å3_per_atom": 30.33, "magnetic_order": "none", "dimensions_of_bonding": 3, "is_polar": false, "nearest_neighbours_Å": {"Ga–Se": 2.37, "K–Se": 3.21}, "neighbours": {"K1": "6 Se at 3.21 to 3.83 Å, 2 Ga at 3.60 and 3.62 Å and 3 K (1 at 3.81, 1 at 3.88 and 1 at 3.98 Å)", "K2": "6 Se (5 at 3.22 to 3.55 and 1 at 4.10 Å), 1 Ga at 3.73 Å and 4 K (2 at 3.81, 1 at 3.94 and 1 at 4.10 Å)", "K3": "7 Se at 3.29 to 3.83 Å, 1 Ga at 3.43 Å and 1 K at 3.81 Å", "Ga": "4 Se at 2.37 to 2.49 Å [GaSe₄ tetrahedron, angles 95 to 114°]", "Se1": "1 Ga at 2.39 Å and 7 K (6 at 3.21 to 3.55 and 1 at 4.10 Å)", "Se2": "2 Ga at 2.45 and 2.49 Å (85° apart) and 5 K at 3.22 to 3.83 Å", "Se3": "1 Ga at 2.37 Å and 7 K at 3.28 to 3.83 Å"}, "shortest_distances_of_other_pairs_Å": {"Ga–Ga": 3.35}, "lowest_mixture_of_other_formulas": [{"formula": "K5GaSe4", "space_group": "Pbca", "share_of_atoms": 0.714, "formation_energy_eV_per_atom": -1.296, "structure_is_from": "the Materials Project"}, {"formula": "KGaSe2", "space_group": "C2/c", "share_of_atoms": 0.286, "formation_energy_eV_per_atom": -1.13, "structure_is_from": "Alexandria"}], "energy_above_that_mixture_meV_per_atom": -18}, "structure": {"cell": {"a": 8.006, "b": 12.775, "c": 10.437, "beta": 127.3}, "sites": [["K", "4e", 0.1295, 0.1189, 0.4754], ["K", "4e", 0.1609, 0.0938, 0.8941], ["K", "4e", 0.368, 0.6874, 0.5812], ["Ga", "4e", 0.4348, 0.063, 0.3347], ["Se", "4e", 0.1479, 0.1828, 0.1867], ["Se", "4e", 0.34, 0.6099, 0.874], ["Se", "4e", 0.3699, 0.5535, 0.2675]], "relaxed_in": "r²SCAN+rVV10", "before_relaxation": {"source": "a calculated one from the Materials Project", "space_group": "P2_1/c", "cell": {"a": 8.075, "b": 12.97, "c": 10.565, "beta": 127.58}, "sites": [["K", "4e", 0.1259, 0.1218, 0.4739], ["K", "4e", 0.1612, 0.0909, 0.8954], ["K", "4e", 0.3686, 0.6898, 0.5838], ["Ga", "4e", 0.4347, 0.0613, 0.3354], ["Se", "4e", 0.1495, 0.1802, 0.1871], ["Se", "4e", 0.3411, 0.6092, 0.876], ["Se", "4e", 0.3717, 0.5492, 0.2655]]}}, "notes_on_the_results": {"notes": ["DFT reaches this structure both by itself and after a learned potential has taken the relaxation's first steps. No distortion of lower symmetry was looked for, except any that an order of spins or orbitals brings, so the crystal may be unstable against one.", "Through its 4 Se, Ga shares an edge with 1 Ga. That count leaves out K.", "No moments survive from a start with parallel spins.", "The band gap is indirect, from a point near k = (0.41, 0, −0.67) to Γ. The least direct gap lies at Γ. Here k is in the reciprocal axes of the conventional cell."], "on_the_method": {"known_error": "On compounds with a large volume per atom in our tests, it missed measured formation enthalpies by 0.06 eV per atom and volumes by 1.7% on average. Its competing phases and elements may have used any of our builds. Put on one zero, their energies agreed within 0.13 meV per atom in nine of ten, but about one magnetic run in fifty ended in another state."}}, "run_times": {"relaxation_and_ground_state": ["r²SCAN+rVV10 single point, 3 runs (28 atoms): from 17 s (12 k-points, spin-polarised) to 24 s (48 k-points) on 16 vCPUs (AMD EPYC), summing to 61 s.", "r²SCAN+rVV10 relaxation, 2 runs (28 atoms): 15 s (8 k-points, 4 steps) and 18 s (12 k-points, 5 steps) on 16 vCPUs (AMD EPYC).", "r²SCAN+rVV10 single point with band energies, 2 runs (28 atoms, 12 k-points): 20 s (bands at 15 k-points) and 32 s (bands at 49 k-points) on 16 vCPUs (AMD EPYC).", "Together these used 39 vCPU-minutes."]}}